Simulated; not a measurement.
{"formula": "Sr2CaSbN", "space_group": "P4/mmm", "property": "surface energy and band edges", "of": {"face": "(1 1 0)", "termination": "half a plane of Sr, with CaSbN at 1.82 Å beneath it as cut"}, "method": {"name": "r²SCAN+rVV10 on a slab, with HSE06 for the band edges that are marked so", "program": "dft", "known_error": "In our tests on ten faces, ionisation energies were on average 0.4 eV off in HSE06 and 0.8 in r²SCAN, and up to 1.1 and 1.7 too low (MgO), and seven faces' affinities 0.3 and 0.4 eV off on average, and up to 0.9 and 1.2; the surface energy is untested."}, "notes": ["The band edges are the crystal's own, and leave out the face's states in the gap.", "The cut leaves half of one plane on each side, and a face that ends in a whole plane can have very different values.", "The cut breaks 11.3 Sr–Sb (3.55 Å), 5.6 Ca–Sb (3.65 Å) and 5.6 Sr–N (2.58 Å) bonds per nm², for the two new faces together.", "The slab is bare and stoichiometric. A learned potential (PET-OMat) chose its cut and starting positions, from which r²SCAN+rVV10 relaxed it, with its middle held. A reconstruction may have been missed.", "The values leave out spin–orbit coupling."], "caution": "Some of these results are doubtful; see the notes after them.", "values": {"surface_energy_J_per_m2": 0.98, "ionisation_energy_eV": 1.56, "electron_affinity_eV": 1.14, "ionisation_energy_hse06_eV": 1.62, "electron_affinity_hse06_eV": 0.81, "gap_at_face_eV": 0.14, "empty_surface_states_below_conduction_bottom_eV": 0.28, "tensile_surface_stress_averaged_over_directions_N_per_m": 0.6, "outer_atoms_move_out_from_slab_middle_A": {"Sr": -0.39}}, "structure": {"cell": {"a": 5.16, "c": 4.865}, "sites": [["Sr", "2e", 0, 0.5, 0.5], ["Ca", "1a", 0, 0, 0], ["Sb", "1c", 0.5, 0.5, 0], ["N", "1b", 0, 0, 0.5]], "relaxed_in": "r²SCAN+rVV10", "starting_structure": "a calculated one from the Alexandria database", "slab": {"atoms": 30, "thickness_A": 21.9, "surface_cell": {"a": 4.87, "b": 7.3, "gamma": 90.0}}}, "ground_state": {"method": "r²SCAN+rVV10", "program": "dft", "energy_above_hull_meV_per_atom": 16, "magnetic_order": "none"}, "notes_on_the_results": {"notes": ["The ionisation energy lies outside the usual range, so it may be wrong.", "The lowest of the face's empty states lies only 1.42 eV under the vacuum level, and so may reach well outside the face.", "The remaining notes are on the crystal's structure and ground state.", "In r²SCAN+rVV10, a gap as narrow as this crystal's is often half the real one, or less."]}, "run_times": {"this_property": ["The learned potential PET-OMat, first guess at the structure, which DFT may not use (5 atoms): 11 s on 4 vCPUs (AMD EPYC).", "The learned potential PET-OMat, screening and relaxations of candidate slabs, 3 runs (at most 128 atoms): from 29 s (1 face) to 3.5 min (12 faces) on 16 vCPUs (AMD EPYC), summing to 4.7 min.", "r²SCAN+rVV10 single point, 9 runs (cell with vacuum): from 20 s (20 atoms, 36 k-points) to 49 s (50 atoms, 18 k-points) on 16 vCPUs (AMD EPYC), summing to 4.7 min.", "r²SCAN+rVV10 single point, 11 runs: from 8 s (5 atoms, 252 k-points) to 47 s (30 atoms, 8 k-points, cell with vacuum) on 4 vCPUs (AMD EPYC), summing to 4.2 min.", "r²SCAN+rVV10 relaxation in a fixed cell, 6 runs (cell with vacuum): from 24 s (20 atoms, 20 k-points, 5 steps) to 79 s (50 atoms, 15 k-points, 6 steps) on 16 vCPUs (AMD EPYC), summing to 4.6 min.", "r²SCAN+rVV10 single point with band energies, 3 runs (cell with vacuum): from 55 s (30 atoms, 24 k-points, bands at 22 k-points) to 1.7 min (50 atoms, 18 k-points, bands at 18 k-points) on 16 vCPUs (AMD EPYC), summing to 3.8 min.", "r²SCAN+rVV10 single point with band energies, 2 runs (5 atoms, bands at 1 k-point): 6 s (128 k-points) and 7 s (108 k-points) on 4 vCPUs (AMD EPYC).", "HSE06 single point (5 atoms, 108 k-points): 10 s on 16 vCPUs (AMD EPYC).", "HSE06 single point, 3 runs (cell with vacuum): from 62 s (20 atoms, 12 k-points) to 2.0 min (30 atoms, 8 k-points) on 16 vCPUs (AMD EPYC), summing to 4.8 min.", "Together these used 6.4 vCPU-hours.", "These runs were for 5 cuts of its faces together."]}}